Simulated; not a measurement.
{"property": "how strain changes a hop's barrier", "host": "fluorite-type CaF2", "formula": "CaF2", "defect": "Mg on a site of Ca paired with a vacancy of Ca", "symbol": "Mg_Ca–v_Ca", "method": "Plane-wave PAW DFT, in a supercell of 120 sites with one k-point away from Γ, Gaussian smearing of 0.01 eV and no symmetry, at 0 K and without vibrations, dispersion or spin–orbit coupling. The starts are the lowest form and the highest saddle of the lowest path for long-range travel that a search with elastic bands had found in r²SCAN, without strain and with an older build. That path keeps the vacancy within 5.5 Å of the guest. r²SCAN relaxed the atoms to 0.005 eV/Å without strain, and to 0.01 at each strain of the series. The saddle, to twice those forces, came from a minimum-mode search that tested its curvature and order once but not its ends, and was mostly followed by relaxations across that mode and our own Newton steps along it. HSE06, PBEsol and DD-r²SCAN each moved the atoms again, without strain. Each method has its own lattice and elastic constants, and its cutoff's middle is 570 eV in r²SCAN, 510 eV in HSE06, 510 eV in PBEsol and 570 eV in DD-r²SCAN. DD-r²SCAN is a dielectric-dependent global hybrid on r²SCAN, whose 45.6% of exact exchange is the inverse of r²SCAN's optical permittivity. Each relaxed cell was searched for lower electronic states. A strained one starts from the unstrained structure and magnetic order, so another form may come lower under strain. Dipoles come from the stress less the perfect supercell's, averaged over the defect's own symmetry. Charged formation energies have Kumagai and Oba's correction, with r²SCAN's static permittivity and its slope in the strain. Their dipoles take the band edge's own slope, in place of the program's estimated offset. A barrier is a plain difference of energies.", "known_error": "This kind missed its check against measurements. The main methods missed five measured migration volumes, all small, by 93% of their mean size on average. Only one was in a host with a gap, germanium, where r²SCAN has the right sign but over twice the size. No saddle's anisotropy was checked. A migration volume can depend on the supercell's size, mostly in oxides and Ge. In r²SCAN a larger supercell changed 13 of 77 migration volumes by over 10% and 0.5 Å³, with a median of 19% among those. Ten of them were among the 32 in oxides, and two among the five in Ge.", "definitions": "Strain and stress are positive in tension. The conventional cell's a lies along x and its b in the plane of x and y, and tensors are listed as xx, yy, zz, yz, xz and xy. The elastic dipole is minus the formation energy's slope in the strain, with the atoms' chemical potentials fixed. The relaxation volume is that energy's slope in the pressure, where 1 Å³ is 6.24 meV/GPa. It's the crystal's change of volume at a fixed number of sites. An atom's listed neighbours are only its nearest, and may leave out bonds that are over about a tenth longer. So these volumes and the series leave out the new site that a vacancy's atom may take elsewhere, which its formation volume and enthalpy would include. A charged defect's values depend on where its electrons go, and have the Fermi level tied to the valence band's top unless they name the conduction band. Where a strain splits either edge, dipoles and slopes take its mean. The barrier is the saddle's energy over the lowest form's, which needn't lie beside it, and leaves out the defect's formation. The migration dipole is the saddle's less the mean over the lowest form's orientations, and a positive migration volume means that pressure raises the barrier. Under biaxial strain the crystal is a film on the named plane with a free face, and under uniaxial stress a bar along the named direction with free sides, both by linear elasticity. Slopes are for the printed orientation under each equivalent plane or direction. The series takes at each sign the one that lowers the energy most, as if the defect could turn, and does so for the form and the saddle separately, so it gives the easiest copy of this hop, which needn't be enough for long-range travel. The barrier's slopes hold only while a strain splits the lowest form's orientations by less than kT.", "notes": ["This charge needn't be the stable one at a given Fermi level.", "In r²SCAN the correction for the charge's images gives +5 Å³ of the relaxation volume of the lowest form, which is less sure for that.", "PBEsol has no value for the saddle, since an atom moved 0.70 Å from r²SCAN's structure."], "host_crystal": {"space_group": "Fm-3m", "a_b_c_Å": {"r²SCAN": [5.438, 5.438, 5.438], "HSE06": [5.468, 5.468, 5.468], "PBEsol": [5.42, 5.42, 5.42], "DD-r²SCAN": [5.404, 5.404, 5.404]}, "volume_per_atom_Å3": {"r²SCAN": 13.4, "HSE06": 13.62, "PBEsol": 13.27, "DD-r²SCAN": 13.15}, "bulk_modulus_GPa": {"r²SCAN": 89, "HSE06": 83, "PBEsol": 86, "DD-r²SCAN": 95}, "elastic_constants_in_r²SCAN_GPa": {"C11": 172, "C12": 48, "C44": 35}, "band_gap_eV": {"r²SCAN": 8.03, "HSE06": 9.34, "PBEsol": 7.24, "DD-r²SCAN": 12.89}, "gap_under_pressure_meV_per_GPa": {"r²SCAN": 67.1, "HSE06": 76.0, "PBEsol": 67.5, "DD-r²SCAN": 70.9}}, "lowest_form": {"charge": -2, "net_spin_μB": 0, "structure_in_r²SCAN": {"point_group_within_0.1_Å": "m", "in_words": "One Mg has 6 F at 2.00 to 2.24 Å, and lies on a site of Ca, which in the perfect crystal has 8 neighbours at a mean 2.35 Å. A site of Ca, which in the perfect crystal has 8 neighbours at a mean 2.35 Å, is empty, with 8 F at 2.55 to 2.81 Å from its middle. The host's other largest moves are F by 0.55 Å, F by 0.35 Å and F by 0.31 Å.", "nearest_atoms_Å": ["Mg -1.35 -1.35 -0.07", "F -0.41 -0.39 1.41", "F -0.25 -0.25 -1.36", "F -0.10 -2.74 -1.12", "F -2.75 -0.10 -1.11", "F -2.55 -2.53 1.27", "F -2.68 -2.67 -1.31", "F 2.81 -0.14 1.54", "F -0.13 2.82 1.55", "F 2.85 -0.14 -1.43", "F -0.13 2.85 -1.41", "F 2.85 2.83 1.56", "F 2.86 2.85 -1.44"]}, "Bader_charges_and_volumes_in_r²SCAN": "Mg +1.81 e and 5.1 Å³; the perfect host's Ca +1.69 e and 11.3 Å³; the perfect host's F -0.85 e and 14.4 Å³", "elastic_dipole_eV": {"r²SCAN": [5.8, 5.8, 3.0, -0.1, -0.1, -1.1], "HSE06": [6.8, 6.8, 4.1, -0.1, -0.1, -0.9], "PBEsol": [5.9, 5.9, 3.3, -0.1, -0.1, -0.9], "DD-r²SCAN": [6.5, 6.5, 3.3, -0.1, -0.1, -1.2]}, "relaxation_volume_Å3": {"r²SCAN": 8.8, "HSE06": 11.4, "PBEsol": 9.4, "DD-r²SCAN": 9.2}, "relaxation_volume_with_the_Fermi_level_at_the_conduction_band_Å3": {"r²SCAN": -12.8, "HSE06": -13.0, "PBEsol": -12.3, "DD-r²SCAN": -13.6}}, "saddle": {"charge": -2, "net_spin_μB": 0, "structure_in_r²SCAN": {"point_group_within_0.1_Å": "1", "in_words": "One Mg has 6 F at 2.00 to 2.12 Å, and lies 0.27 Å from a site of Ca, which in the perfect crystal has 8 neighbours at a mean 2.35 Å. One F has 1 Mg at 2.00 Å and 2 Ca at 2.12 to 2.24 Å, and lies 0.87 Å from a site of F, which in the perfect crystal has 4 neighbours at a mean 2.35 Å. One Ca lies between the sites, with 2 F at 2.11 to 2.12 Å, 3 F at 2.29 to 2.39 Å and 1 Mg at 3.03 Å. A site of Ca, which in the perfect crystal has 8 neighbours at a mean 2.35 Å, is empty, with 8 F at 2.31 to 2.82 Å from its middle. A site of Ca, which in the perfect crystal has 8 neighbours at a mean 2.35 Å, is empty, with 7 F at 2.48 to 2.62 Å and 1 F at 3.04 Å from its middle. The host's other largest moves are F by 0.68 Å, F by 0.63 Å, F by 0.54 Å and F by 0.50 Å.", "nearest_atoms_Å": ["Mg 1.90 -1.05 -0.93", "F 1.13 0.35 0.27", "Ca -0.88 0.01 -0.35", "F 2.82 -2.33 -2.17", "F 3.05 0.23 -1.98", "F 2.96 -2.14 0.41", "F 0.33 -2.04 -0.09", "F -2.75 0.30 0.57", "F 0.49 -0.11 -2.20", "Ca 1.75 1.74 1.90", "F -2.30 0.22 -2.13", "F 3.47 0.64 0.81", "F 0.37 3.06 -2.29", "F 0.37 3.05 0.61", "F -2.46 -2.39 0.34", "F 0.40 -2.46 3.25", "F 0.40 0.47 3.24", "F -2.54 3.15 -2.31", "F -2.55 3.15 0.62", "F -2.56 -2.47 3.34"]}, "Bader_charges_and_volumes_in_r²SCAN": "Mg +1.80 e and 4.8 Å³; F -0.85 e and 14.9 Å³; Ca +1.68 e and 13.4 Å³", "elastic_dipole_eV": {"r²SCAN": [17.6, 6.6, 10.3, 5.5, 1.7, 1.8], "HSE06": [18.2, 8.4, 11.8, 5.1, 2.0, 1.8], "DD-r²SCAN": [18.7, 7.1, 11.1, 5.9, 1.9, 2.0]}, "relaxation_volume_Å3": {"r²SCAN": 20.6, "HSE06": 24.5, "DD-r²SCAN": 20.8}, "relaxation_volume_with_the_Fermi_level_at_the_conduction_band_Å3": {"r²SCAN": -0.9, "HSE06": 0.2, "DD-r²SCAN": -1.9}}, "hop": {"largest_moves_between_its_ends": "Ca by (0.1, -2.0, 0.6) Å and F by (0.4, -0.6, 0.3) Å", "barrier_eV": {"r²SCAN": 1.72, "HSE06": 1.56, "DD-r²SCAN": 1.79}, "migration_dipole_eV": {"r²SCAN": [12.8, 1.8, 5.5, 5.5, 1.7, 1.8], "HSE06": [12.3, 2.5, 5.9, 5.1, 2.0, 1.8], "DD-r²SCAN": [13.4, 1.8, 5.7, 5.9, 1.9, 2.0]}, "migration_volume_Å3": {"r²SCAN": 12.0, "HSE06": 13.3, "DD-r²SCAN": 11.8}, "slopes_of_the_barrier": {"meV_per_%_of_biaxial_strain": {"(0 0 1)": {"r²SCAN": -115, "HSE06": -118, "DD-r²SCAN": -119}, "(0 1 0)": {"r²SCAN": -173, "HSE06": -170, "DD-r²SCAN": -181}, "(1 0 0)": {"r²SCAN": -1, "HSE06": -20, "DD-r²SCAN": 0}}, "meV_per_%_of_strain_under_uniaxial_stress": {"[1 1 0]": {"r²SCAN": -58, "HSE06": -58, "DD-r²SCAN": -62}, "[1 -1 0]": {"r²SCAN": -3, "HSE06": -3, "DD-r²SCAN": -4}, "[1 0 -1]": {"r²SCAN": -20, "HSE06": -15, "DD-r²SCAN": -22}, "[0 1 1]": {"r²SCAN": -81, "HSE06": -81, "DD-r²SCAN": -85}, "[1 0 1]": {"r²SCAN": -71, "HSE06": -73, "DD-r²SCAN": -78}, "[0 1 -1]": {"r²SCAN": 81, "HSE06": 70, "DD-r²SCAN": 85}}}, "classical_rates_with_an_assumed_prefactor_of_1e13_per_s": {"at_400_°C": {"log10_of_hops_per_s": {"r²SCAN": 0.2, "HSE06": 1.3, "DD-r²SCAN": -0.4}, "factor_at_1_GPa_of_pressure": {"r²SCAN": 0.27, "HSE06": 0.24, "DD-r²SCAN": 0.28}, "range_of_the_methods_in_decades": 1.8}}}, "agreement_of_the_methods": "Each of the defect's volumes and slopes has 3 to 4 methods. Of the 13 that aren't close to zero, they differ on the sign of 1 (the volume of the saddle at the conduction band), and their range is a median 11% of the largest size.", "series_in_r²SCAN": {"hydrostatic_pressure": {"volume_change_%": [-1.5, 0.0, 1.5], "pressure_GPa": [1.39, 0.0, -1.29], "lowest_form": {"mean_distance_from_Mg_to_its_6_nearest_F_Å": [2.121, 2.118, 2.118], "mean_distance_from_an_empty_site_of_Ca_to_its_neighbours_Å": [2.586, 2.618, 2.65]}, "saddle": {"mean_distance_from_Mg_to_its_6_nearest_F_Å": [2.029, 2.035, 2.042], "mean_distance_from_an_empty_site_of_Ca_to_its_neighbours_less_any_that_has_left_its_site_Å": [2.552, 2.578, 2.603]}, "barrier_eV": [1.814, 1.715, 1.613]}, "biaxial_strain_on_(0 0 1)_unless_another_is_named": {"strain_%": [-2.0, -1.0, 0.0, 1.0, 2.0], "stress_GPa": [-4.1, -1.99, 0.0, 1.87, 3.64], "volume_change_per_unit_strain": 1.44, "lowest_form": {"plane": ["(0 1 0)", "(0 1 0)", null, "(0 0 1)", "(0 0 1)"], "mean_distance_from_Mg_to_its_6_nearest_F_Å": [2.12, 2.119, 2.118, 2.115, 2.112], "mean_distance_from_an_empty_site_of_Ca_to_its_neighbours_Å": [2.564, 2.59, 2.618, 2.653, 2.689]}, "saddle": {"plane": ["(1 0 0)", "(1 0 0)", null, "(0 1 0)", "(0 1 0)"], "mean_distance_from_Mg_to_its_6_nearest_F_Å": [2.03, 2.032, 2.035, 2.045, 2.054], "mean_distance_from_an_empty_site_of_Ca_to_its_neighbours_less_any_that_has_left_its_site_Å": [2.526, 2.551, 2.578, 2.602, 2.625]}, "barrier_eV": [1.706, 1.72, 1.715, 1.571, 1.428]}, "uniaxial_stress_along_[1 1 0]_unless_another_is_named": {"strain_%": [-1.0, 0.0, 1.0], "stress_GPa": [-1.04, 0.0, 1.02], "volume_change_per_unit_strain": 0.38, "lowest_form": {"direction": ["[1 1 0]", null, "[1 -1 0]"], "mean_distance_from_Mg_to_its_6_nearest_F_Å": [2.119, 2.118, 2.116], "mean_distance_from_an_empty_site_of_Ca_to_its_neighbours_Å": [2.61, 2.618, 2.628]}, "saddle": {"direction": ["[0 1 -1]", null, "[0 1 1]"], "mean_distance_from_Mg_to_its_6_nearest_F_Å": [2.032, 2.035, 2.034], "mean_distance_from_an_empty_site_of_Ca_to_its_neighbours_less_any_that_has_left_its_site_Å": [2.569, 2.578, 2.583]}, "barrier_eV": [1.639, 1.715, 1.658]}}, "run_times": ["r²SCAN relaxation and search for lower states of the perfect supercell, in the DFT code (120 atoms): 142 s on 8 vCPUs (AMD EPYC).", "r²SCAN relaxation and search for lower states, in the DFT code (119 atoms): 486 s on 8 vCPUs (Intel Xeon).", "r²SCAN relaxations and searches for lower states under strain of the perfect supercell, in the DFT code, 8 runs (120 atoms): 169 to 493 s each on 8 vCPUs (AMD EPYC).", "r²SCAN relaxations and searches for lower states under strain, in the DFT code (119 atoms): 2,757 s on 8 vCPUs (Intel Xeon).", "r²SCAN saddle search and search for lower states, in the DFT code (119 atoms): 459 s on 8 vCPUs (AMD EPYC).", "r²SCAN saddle searches and searches for lower states under strain, in the DFT code (119 atoms): 2,316 s on 8 vCPUs (Intel Xeon).", "HSE06 relaxation and search for lower states of the perfect supercell, in the DFT code (120 atoms): 22 s on one H200.", "HSE06 relaxation and search for lower states, in the DFT code (119 atoms): 24 s on one H100.", "HSE06 saddle search and search for lower states, in the DFT code (119 atoms): 26 s on one H100.", "PBEsol relaxation and search for lower states of the perfect supercell, in the DFT code (120 atoms): 75 s on 8 vCPUs (AMD EPYC).", "PBEsol relaxation and search for lower states, in the DFT code (119 atoms): 149 s on 8 vCPUs (Intel Xeon).", "PBEsol saddle search and search for lower states, in the DFT code (119 atoms): 1,026 s on 8 vCPUs (Intel Xeon).", "DD-r²SCAN relaxation and search for lower states of the perfect supercell, in the DFT code (120 atoms): 37 s on one H200.", "DD-r²SCAN relaxation and search for lower states, in the DFT code (119 atoms): 35 s on one H100.", "DD-r²SCAN saddle search and search for lower states, in the DFT code (119 atoms): 34 s on one H100."]}